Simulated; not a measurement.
{"formula": "La2Pt6CuB", "space_group": "R-3m", "property": "plasma frequency and Fermi velocity", "method": {"name": "r²SCAN", "program": "The DFT code and BoltzTraP2 26.3.1", "known_error": "In our tests on 28 metals, its plasma frequencies missed the measured ones by 13% in the median and were mostly too high, most of all in the magnets Fe and FeSn, at 1.7 and 2.6 times the measured."}, "notes": ["BoltzTraP2 interpolated the bands from 144 irreducible k-points. The sums over the Fermi surface are at 300 K, without spin–orbit coupling. The plasma frequency is Drude's, unscreened. All electrons are taken to have one mean free path λ, which isn't calculated. Correlations that make electrons heavier are left out."], "values": {"plasma_frequency_eV": 3.26, "rms_fermi_velocity_1e5_m_per_s": 4.83, "resistivity_times_mean_free_path_1e-16_ohm_m2": 23.1, "lowest_plasma_frequency_eV": 2.48, "highest_plasma_frequency_eV": 3.59, "resistivity_times_mean_free_path_along_best_axis_1e-16_ohm_m2": 19.3, "resistivity_times_mean_free_path_along_worst_axis_1e-16_ohm_m2": 38.2}, "structure": {"cell": {"a": 5.636, "c": 19.935}, "sites": [["La", "6c", 0, 0, 0.2878], ["Pt", "18h", 0.1614, 0.8386, 0.1024], ["Cu", "3a", 0, 0, 0], ["B", "3b", 0, 0, 0.5]], "relaxed_in": "r²SCAN", "starting_structure": "a calculated one from the Alexandria database"}, "ground_state": {"method": "r²SCAN", "program": "dft", "energy_above_hull_meV_per_atom": 34, "magnetic_order": "none"}, "notes_on_the_results": {"notes": ["The plasma frequency is 3.59 eV in the ab plane and 2.48 along c, with a root mean square of 3.26. On their own k-mesh, these sums have 0.32 states per eV and atom at the Fermi level.", "The resistivity times λ is 19.3 × 10⁻¹⁶ Ω m² in the ab plane and 38.2 along c, with a harmonic mean of 23.1."]}, "run_times": {"this_property": ["r²SCAN single point with band energies (10 atoms, 245 k-points, bands at 55 k-points): 18 s on 4 vCPUs (AMD EPYC).", "r²SCAN single point with band energies, 2 runs (10 atoms, 245 k-points): 12 s (bands at 144 k-points) and 20 s (bands at 320 k-points) on 16 vCPUs (AMD EPYC).", "BoltzTraP2, band interpolation and Boltzmann transport, 2 runs (10 atoms, 5 bands): 4 s (55 irreducible k-points) and 4 s (144 irreducible k-points) on 4 vCPUs (AMD EPYC).", "Together these used 10 vCPU-minutes."]}}